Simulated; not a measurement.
{"property": "formation energy and charge levels of a defect in a 2D semiconductor or insulator", "host": "monolayer GaS (GaSe type)", "formula": "GaS", "defect": "Sn on a site of S", "symbol": "Sn_S", "series": ["Atoms on a site of S, in monolayer GaS, with what is put in changing", "Monolayers with Sn on the site of an anion, with the host changing"], "method": "Plane-wave PAW DFT in our DFT code, on a free-standing monolayer that repeats only in its plane, with no symmetry and no vibrations. r²SCAN+rVV10 made 91 rough relaxations in a cell of 48 sites at one k-point, from different sites, remade bonds, random moves and net spins, and from the lowest neutral shapes among 120 relaxations in a learned potential. The search had no starts from the learned potential PET-MAD. In 3,051 other cases its starts gave a neutral form over 0.1 eV (4% of a typical gap) below the other first starts' in 1.0%, and such a form of another defect in 2.4%. That test covered only neutral states. r²SCAN+rVV10 relaxed the lowest few at each charge in the main cell of 144 sites at Γ, and HSE06, which has no dispersion here, relaxed the lowest few of those, and each charge's shape at the next. r²SCAN+rVV10 also tried HSE06's lowest. rev-vdW-DF2 relaxed only r²SCAN+rVV10's lowest, or failing that HSE06's. Each of these three functionals has its own lattice, which is held. Forces were brought under 0.025 eV/Å. The charges from −2 to +2 were tried. The screened hybrid is a single point on HSE06's structure. It is r²SCAN with a share of exact exchange that follows the sheet's calculated screening, from 15% at short range to 100% at long range. Spin–orbit coupling is only in the values that name it, which are single points with any moment along the normal. Each listed charge's lowest state in the main cell was tested by our DFT code's search for lower electronic states. A charged cell is corrected to a lone defect by our own form of the dielectric-slab correction (after Komsa and others, Phys. Rev. X 4, 031044), with r²SCAN+rVV10's static polarisabilities and the far atoms' potentials.", "lab_check_and_known_error": "This kind missed its lab check for levels, sites and ionisation energies, and passed it for the type of doping. The levels were measured by tunnelling in Mo and W dichalcogenides on substrates, while these sheets are free, and are themselves uncertain by 0.1 to 0.35 eV. With spin–orbit shifts added, HSE06's one-electron levels missed 21 measured depths by 0.30 eV on average (14% of the gap, against a mark of 10%), mostly by being shallower, and ordered 87% of clearly different pairs rightly. Its charge transition levels missed 12 by 0.29 eV (15%), the screened hybrid's by 0.27 (14%), and both ordered only 55% rightly. HSE06 had the measured type of doping in 24 of 26 cases, and the site, shape or spin in 10 of 14, some of them measured on thicker crystals, and two hosts' ionisation energies missed by 3% on average. Before doubtful measurements were set aside those were 25 of 29, 10 of 15 and, for three hosts, 6%. No formation energy was checked against a measurement. In r²SCAN+rVV10, and mostly in Mo and W dichalcogenides, a cell about twice as large moved formation energies and levels by 0.02 eV on average (under 1% of the mean energy or gap), though a shallow carrier's can move by 0.2. In that functional VASP repeated 49 formation energies to 0.02 eV on average (0.7% of their mean size), and 99 levels to under 0.01 eV (0.3% of the gap). In 59 cases from across this kind, a search with three times the starts found an HSE06 state that was over 0.1 eV lower (4% of a typical gap) at 10 of 195 charges, by up to 0.85 eV, though at none in a Mo or W dichalcogenide.", "definitions": "A defect counts as named while its guests stay near their sites and no other atom leaves its own by most of a bond. Other defects of the same atoms, such as swaps, weren't searched in full. Charge transition levels are thermodynamic, between the lowest shapes and spins found at each charge, and include the weakly screened energy of charging a sheet in vacuum. Of the band gaps, only the screened hybrid's and G₀W₀'s have that energy too, so a level just beyond another method's edge (a negative depth) can be inside a free sheet's gap. The screened hybrid's depths can be a few tenths of an eV too large, as its gap is mostly wider than G₀W₀'s and lacks spin–orbit coupling. A substrate or a dielectric would narrow the gap, and make donors and acceptors shallower. A carrier spreads over the cell if its mean weight on the outer half of the atoms is over 60% of that on all. A charge that is only such a carrier isn't counted, and a method that doesn't hold a charge has no value for its levels. A defect that is positive at mid-gap acts as a donor, and one that is negative as an acceptor, while a neutral one may still be a deep trap. There two charges are given where a level lies within 0.1 eV, and a neutral defect's spread carrier counts as given up. The screening length is 2π times the in-plane polarisability. One-electron levels are Kohn–Sham eigenvalues above that method's valence band, aligned by the far atoms with no charge correction. They're among the ten bands on either side of the last filled one, less those that spread over the cell. Without spin or spin–orbit coupling each holds two electrons. HSE06's solid reservoirs have r²SCAN+rVV10's cells, which are scaled to its own minimum unless they hold layers, chains or molecules. In a limit that is rich in one of the host's elements, the monolayer sets the other's, and no further compound is considered. A method in which the monolayer is unstable against its elements has no such limits. Heights count from the bent sheet, and nearest atoms are in Å from the defect's middle, with z along the normal. Moments are Hirshfeld's. A small v is a vacancy.", "notes": ["Sn_S(0) is counted, in r²SCAN+rVV10 and the runs that start from it, with another shape. There: One Sn lies 0.98 Å outwards and 0.20 Å sideways from a site of S, with 3 Ga at 2.68, 2.85 and 2.95 Å. Around a taken site of S, Ga–Ga has closed from 3.58 to 2.89 Å.", "Sn_S(-1) is counted, in r²SCAN+rVV10 and the runs that start from it, with another shape. There: One Sn lies 0.92 Å outwards and 0.08 Å sideways from a site of S, with 3 Ga at 2.66, 2.69 and 2.77 Å."], "host_values": {"lattice_constants_Å": {"HSE06": [3.598], "r²SCAN+rVV10": [3.577], "rev-vdW-DF2": [3.61]}, "bonds_in_HSE06_Å": {"Ga–S": [2.33], "Ga–Ga": [2.46]}, "band_gap_eV": {"HSE06": 3.24, "screened hybrid": 4.29, "r²SCAN+rVV10": 2.81, "rev-vdW-DF2": 2.43, "r²SCAN+rVV10 with spin–orbit coupling": 2.8, "G₀W₀ from r²SCAN, on HSE06's structure": 4.25}, "valence_band_from_the_vacuum_eV": {"HSE06": -6.78, "screened hybrid": -7.34, "r²SCAN+rVV10": -6.49, "rev-vdW-DF2": -6.45, "r²SCAN+rVV10 with spin–orbit coupling": -6.49}, "static_screening_length_in_r²SCAN+rVV10_Å": 32.8, "carriers_trapped_by_the_perfect_sheet": {"about": "In the same cells and methods, the sheet with no defect was searched for a pair of holes or of electrons that traps itself, from joined atoms and broken bonds, and in HSE06 for a single carrier, from a few distortions. A positive depth means that they are lower trapped than in the band, and a negative one that the state is metastable. No barrier to trapping was calculated, and none of this was checked against a measurement.", "states": [{"carriers": "two electrons", "structure_in_HSE06": "Of the host's atoms, these have drawn together: Ga–Ga from 4.36 to 2.71 Å. Of the host's atoms, these have drawn apart: Ga–S from 2.33 to 3.26 Å and Ga–S from 2.33 to 3.27 Å.", "transition": "(0/-2)", "below_the_conduction_band_eV": {"HSE06": -0.64, "screened hybrid": -0.13, "r²SCAN+rVV10": -0.77}}, {"carriers": "a hole", "structure_in_HSE06": "No bond is made or broken. The largest moment is 0.12 μB, on Ga.", "transition": "(+1/0)", "above_the_valence_band_eV": {"HSE06": -0.27, "screened hybrid": 0.25}}, {"carriers": "two holes", "structure_in_HSE06": "Of the host's atoms, these have drawn apart: Ga–Ga from 2.46 to 4.32 Å.", "transition": "(+2/0)", "above_the_valence_band_eV": {"HSE06": -0.43, "screened hybrid": 0.01, "r²SCAN+rVV10": -0.83}}]}, "formation_energy_eV_per_formula_unit": {"HSE06": -1.55, "r²SCAN+rVV10": -1.46, "rev-vdW-DF2": -1.28}}, "formation_energy_when_neutral_eV": {"caution": "Some of these results are doubtful; see the notes after them.", "from α-Sn and α-S": {"HSE06": 3.87, "r²SCAN+rVV10": 3.92, "rev-vdW-DF2": 3.32}, "on the two limits": "They are lower bounds, since a guest's own compounds with the host's elements may form first, which can raise them by several eV.", "Ga-rich, with Sn from α-Sn": {"HSE06": 2.32, "r²SCAN+rVV10": 2.45, "rev-vdW-DF2": 2.04}, "S-rich, with Sn from α-Sn": {"HSE06": 3.87, "r²SCAN+rVV10": 3.92, "rev-vdW-DF2": 3.32}, "notes_on_the_results": {"caution": ["At the charge 0, r²SCAN+rVV10 has another shape or spin than HSE06, and rev-vdW-DF2 starts from that."]}}, "charge_with_the_Fermi_level_at_mid_gap": {"HSE06": "0", "screened hybrid": "0", "r²SCAN+rVV10": "0", "rev-vdW-DF2": "0"}, "charges_stable_within_the_gap": {"HSE06": [1, 0, -1, -2], "screened hybrid": [1, 0, -1, -2]}, "charge_transition_levels": [{"transition": "(+2/+1)", "caution": "Some of these results are doubtful; see the notes after them.", "from_the_vacuum_eV": {"HSE06": -7.41, "screened hybrid": -7.37, "r²SCAN+rVV10": -7.49, "rev-vdW-DF2": -7.69, "r²SCAN+rVV10 with spin–orbit coupling": -7.49}, "above_the_valence_band_eV": {"HSE06": -0.64, "screened hybrid": -0.03, "r²SCAN+rVV10": -1.0, "rev-vdW-DF2": -1.24, "r²SCAN+rVV10 with spin–orbit coupling": -1.0}, "below_the_conduction_band_eV": {"HSE06": 3.88, "screened hybrid": 4.32, "r²SCAN+rVV10": 3.8, "rev-vdW-DF2": 3.67, "r²SCAN+rVV10 with spin–orbit coupling": 3.8}, "notes_on_the_results": {"caution": ["In HSE06 and the screened hybrid the perfect sheet's own level for trapped holes is deeper than this one or within 0.2 eV of it, so in this step the defect holds them little better, if at all. At the charge +2 the same atoms were 0.9 eV lower as another defect, in HSE06, which isn't counted."]}}, {"transition": "(+1/0)", "caution": "Some of these results are doubtful; see the notes after them.", "from_the_vacuum_eV": {"HSE06": -6.12, "screened hybrid": -6.35, "r²SCAN+rVV10": -6.06, "rev-vdW-DF2": -6.15, "r²SCAN+rVV10 with spin–orbit coupling": -6.06}, "above_the_valence_band_eV": {"HSE06": 0.65, "screened hybrid": 0.98, "r²SCAN+rVV10": 0.44, "rev-vdW-DF2": 0.3, "r²SCAN+rVV10 with spin–orbit coupling": 0.43}, "below_the_conduction_band_eV": {"HSE06": 2.58, "screened hybrid": 3.31, "r²SCAN+rVV10": 2.37, "rev-vdW-DF2": 2.13, "r²SCAN+rVV10 with spin–orbit coupling": 2.37}, "notes_on_the_results": {"caution": ["At the charge 0, r²SCAN+rVV10 has another shape or spin than HSE06, and rev-vdW-DF2 starts from that."]}}, {"transition": "(0/-1)", "from_the_vacuum_eV": {"HSE06": -4.82, "screened hybrid": -4.91, "r²SCAN+rVV10": -4.87, "rev-vdW-DF2": -4.92, "r²SCAN+rVV10 with spin–orbit coupling": -4.87}, "above_the_valence_band_eV": {"HSE06": 1.96, "screened hybrid": 2.43, "r²SCAN+rVV10": 1.62, "rev-vdW-DF2": 1.52, "r²SCAN+rVV10 with spin–orbit coupling": 1.62}, "below_the_conduction_band_eV": {"HSE06": 1.28, "screened hybrid": 1.86, "r²SCAN+rVV10": 1.19, "rev-vdW-DF2": 0.91, "r²SCAN+rVV10 with spin–orbit coupling": 1.18}, "notes_on_the_results": {"caution": ["At the charge 0, r²SCAN+rVV10 has another shape or spin than HSE06, and rev-vdW-DF2 starts from that. At the charge -1, r²SCAN+rVV10 has another shape or spin than HSE06, and rev-vdW-DF2 starts from that."]}}, {"transition": "(-1/-2)", "caution": "Some of these results are doubtful; see the notes after them.", "from_the_vacuum_eV": {"HSE06": -3.86, "screened hybrid": -3.81, "r²SCAN+rVV10": -3.84, "rev-vdW-DF2": -4.08, "r²SCAN+rVV10 with spin–orbit coupling": -3.83}, "above_the_valence_band_eV": {"HSE06": 2.92, "screened hybrid": 3.53, "r²SCAN+rVV10": 2.66, "rev-vdW-DF2": 2.37, "r²SCAN+rVV10 with spin–orbit coupling": 2.66}, "below_the_conduction_band_eV": {"HSE06": 0.32, "screened hybrid": 0.76, "r²SCAN+rVV10": 0.15, "rev-vdW-DF2": 0.06, "r²SCAN+rVV10 with spin–orbit coupling": 0.15}, "notes_on_the_results": {"caution": ["At the charge -1, r²SCAN+rVV10 has another shape or spin than HSE06, and rev-vdW-DF2 starts from that."]}}], "agreement_of_the_methods": "HSE06, r²SCAN+rVV10 and rev-vdW-DF2 agree on the sign of the formation energy from the elements, and span 0.60 eV, or 15% of the largest. HSE06, screened hybrid, r²SCAN+rVV10 and rev-vdW-DF2 agree on its charge at mid-gap. From the vacuum, the 4 functionals' (+2/+1) levels span 0.32 eV, or 10% of HSE06's gap. From the vacuum, the 4 functionals' (+1/0) levels span 0.29 eV, or 9% of HSE06's gap. From the vacuum, the 4 functionals' (0/-1) levels span 0.10 eV, or 3% of HSE06's gap. From the vacuum, the 4 functionals' (-1/-2) levels span 0.27 eV, or 8% of HSE06's gap.", "states": [{"charge": 2, "method": "HSE06", "net_spin_μB": 2, "structure": "One Sn lies 1.34 Å inwards from a site of S, with 1 S at 2.61 Å and 3 Ga at 2.65 Å.", "largest_moments_μB": ["Sn 0.53", "Ga 0.18", "Ga 0.18", "Ga 0.18", "Ga 0.08", "Ga 0.08", "Ga 0.08"], "Bader_charges_e": ["Sn +0.36"], "one_electron_levels_in_the_gap_eV": {"HSE06": ["2.52: up, empty, 61% on Ga, 35% on S", "2.96 (×2): up, empty, 59% on Ga, 37% on S", "3.04: up, empty, 35% on S, 34% on Sn, 31% on Ga", "0.92 (×2): down, empty, 49% on Ga, 28% on S, 24% on Sn", "2.67: down, empty, 61% on Ga, 36% on S", "3.05 (×2): down, empty, 60% on Ga, 38% on S", "3.21: down, empty, 37% on Ga, 36% on S, 28% on Sn"], "r²SCAN+rVV10 with spin–orbit coupling": ["0.45: empty", "0.57: empty", "2.12: empty", "2.24: empty", "2.49: empty", "2.54 (×2): empty", "2.61 (×2): empty", "2.64: empty"]}, "charge_correction_eV": 3.14, "nearest_atoms": ["Sn 0.00 0.00 1.02", "S 0.00 0.00 -1.59", "Ga 0.00 -2.65 1.21", "Ga -2.29 1.32 1.21", "Ga 2.29 1.32 1.21", "Ga 0.00 -2.41 -1.28", "Ga -2.09 1.21 -1.28", "Ga 2.09 1.21 -1.28"], "next_states_found": [{"higher_by_eV": {"HSE06": 0.09}, "net_spin_μB": 2, "structure": "One Sn lies 0.96 Å outwards and 0.80 Å sideways from a site of S, with 1 S at 2.74 Å and 2 Ga at 2.89 and 2.93 Å. From it, that site's other neighbours are 1 Ga at 3.79 Å."}, {"higher_by_eV": {"HSE06": 0.12}, "net_spin_μB": 0, "structure": "One Sn lies 1.35 Å inwards from a site of S, with 1 S at 2.61 Å and 3 Ga at 2.63 and 2.65 (×2) Å. Its moments are opposed (a broken-symmetry state), so this isn't a true gap between multiplets."}]}, {"charge": 1, "method": "HSE06", "net_spin_μB": 1, "structure": "One Sn lies 1.13 Å outwards and 0.67 Å sideways from a site of S, with 2 Ga at 2.86 and 2.94 Å and 1 S at 2.87 Å. From it, that site's other neighbours are 1 Ga at 3.43 Å. Around a taken site of S, Ga–Ga has closed from 3.60 to 3.13 Å.", "largest_moments_μB": ["Sn 0.40", "Ga 0.17", "S 0.07", "Ga 0.07", "S 0.05"], "Bader_charges_e": ["Sn +0.50"], "one_electron_levels_in_the_gap_eV": {"HSE06": ["0.54: up, filled, 37% on Ga, 32% on S, 31% on Sn", "2.06: up, empty, 42% on Ga, 29% on S, 29% on Sn", "2.87: up, empty, 50% on Ga, 28% on S, 22% on Sn", "3.04: up, empty, 60% on Ga, 35% on S, 6% on Sn", "0.07: down, filled, 41% on Ga, 39% on S, 20% on Sn", "1.58: down, empty, 43% on Ga, 29% on Sn, 27% on S", "2.17: down, empty, 43% on Ga, 29% on S, 28% on Sn", "3.00: down, empty, 50% on Ga, 29% on S, 20% on Sn", "3.07: down, empty, 61% on Ga, 36% on S"], "r²SCAN+rVV10 with spin–orbit coupling": ["0.38: filled", "1.12: empty", "1.55: empty", "1.64: empty", "2.43: empty", "2.56: empty", "2.62 (×2): empty"]}, "charge_correction_eV": 0.83, "nearest_atoms": ["Sn 0.25 -0.23 3.32", "Ga -1.98 1.08 1.07", "Ga -0.50 -1.67 0.96", "Ga 1.55 1.26 1.14", "S 1.38 -2.59 2.16", "S 3.39 0.28 2.20", "S -1.96 3.15 2.21", "S -3.80 0.18 2.22", "S 1.57 3.31 2.24", "S -2.08 -2.88 2.19"], "next_states_found": [{"higher_by_eV": {"HSE06": 0.16}, "net_spin_μB": 1, "structure": "One Sn lies 1.15 Å inwards from a site of S, with 3 Ga at 2.57 (×2) and 2.63 Å and 1 S at 2.65 Å."}, {"higher_by_eV": {"HSE06": 0.27}, "net_spin_μB": 3, "structure": "One Sn lies 0.57 Å outwards from a site of S, with 3 Ga at 2.82 Å."}]}, {"charge": 0, "method": "HSE06", "net_spin_μB": 0, "structure": "One Sn lies 0.27 Å inwards from a site of S, with 3 Ga at 2.52 Å.", "Bader_charges_e": ["Sn +0.06"], "one_electron_levels_in_the_gap_eV": {"HSE06": ["0.46 (×2): filled, 45% on Ga, 31% on S, 24% on Sn", "2.05: empty, 49% on Sn, 33% on Ga, 18% on S"], "r²SCAN+rVV10 with spin–orbit coupling": ["0.16 (×2): filled", "0.63 (×2): filled", "1.63 (×2): empty", "2.67 (×2): empty"]}, "nearest_atoms": ["Sn 0.00 0.00 2.16", "Ga 0.00 -2.41 1.41", "Ga -2.08 1.21 1.42", "Ga 2.08 1.20 1.40", "S 1.89 3.27 2.41", "S 3.78 0.00 2.41", "S -1.89 -3.27 2.42", "S -3.78 0.00 2.42", "S -1.89 3.28 2.42", "S 1.89 -3.27 2.41"], "next_states_found": [{"higher_by_eV": {"HSE06": 0.05}, "net_spin_μB": 0, "structure": "One Sn lies 1.00 Å outwards and 0.30 Å sideways from a site of S, with 3 Ga at 2.70, 2.85 and 3.02 Å. Around a taken site of S, Ga–Ga has closed from 3.60 to 2.92 Å."}, {"higher_by_eV": {"HSE06": 0.14}, "net_spin_μB": 2, "structure": "One Sn lies 1.01 Å outwards from a site of S, with 3 Ga at 2.86 Å."}]}, {"charge": -1, "method": "HSE06", "net_spin_μB": 1, "structure": "One Sn lies 0.37 Å outwards from a site of S, with 3 Ga at 2.56 Å. The sheet bends by 0.2 Å across the cell.", "largest_moments_μB": ["Sn 0.58", "Ga 0.06", "Ga 0.06", "Ga 0.06"], "Bader_charges_e": ["Sn -0.02"], "one_electron_levels_in_the_gap_eV": {"HSE06": ["0.03 (×2): up, filled, 64% on S, 35% on Ga", "0.77 (×2): up, filled, 44% on Ga, 29% on S, 27% on Sn", "1.10: up, filled, 43% on Sn, 38% on Ga, 19% on S", "0.04 (×3): down, filled, 64% on S, 35% on Ga", "0.93 (×2): down, filled, 45% on Ga, 28% on S, 27% on Sn", "2.32: down, empty, 44% on Sn, 39% on Ga, 16% on S"], "r²SCAN+rVV10 with spin–orbit coupling": ["0.05 (×2): filled", "0.10 (×2): filled", "0.56: filled", "0.67: filled", "0.88: filled", "0.99 (×2): filled", "1.73: empty"]}, "charge_correction_eV": 0.76, "nearest_atoms": ["Sn 0.00 0.00 2.84", "Ga 0.00 -2.19 1.52", "Ga -1.90 1.10 1.52", "Ga 1.90 1.09 1.52", "S -1.88 3.27 2.42", "S 1.90 -3.26 2.42", "S 3.77 -0.01 2.42", "S 1.88 3.27 2.42", "S -1.90 -3.26 2.42", "S -3.77 -0.01 2.42"], "next_states_found": [{"higher_by_eV": {"HSE06": 0.03}, "net_spin_μB": 1, "structure": "One Sn lies 0.94 Å outwards and 0.06 Å sideways from a site of S, with 3 Ga at 2.66, 2.74 and 2.78 Å. Around a taken site of S, Ga–Ga has closed from 3.60 to 3.16 Å."}]}, {"charge": -2, "method": "HSE06", "net_spin_μB": 0, "structure": "One Sn lies 0.91 Å outwards from a site of S, with 3 Ga at 2.63 Å. The sheet bends by 0.2 Å across the cell.", "Bader_charges_e": ["Sn +0.03"], "one_electron_levels_in_the_gap_eV": {"HSE06": ["0.05 (×2): filled, 63% on S, 37% on Ga", "0.10: filled, 61% on S, 36% on Ga", "0.22 (×2): filled, 64% on S, 36% on Ga", "1.21: filled, 41% on Ga, 37% on Sn, 22% on S", "1.32 (×2): filled, 46% on Ga, 28% on S, 27% on Sn"], "r²SCAN+rVV10 with spin–orbit coupling": ["0.04 (×4): filled", "0.10 (×2): filled", "0.22 (×4): filled", "1.05 (×2): filled", "1.25 (×2): filled", "1.33 (×2): filled"]}, "charge_correction_eV": 3.17, "nearest_atoms": ["Sn 0.00 0.00 3.39", "Ga 0.00 -1.91 1.59", "Ga -1.66 0.96 1.59", "Ga 1.66 0.95 1.59", "S 1.85 3.24 2.40", "S -1.85 3.24 2.40", "S 1.88 -3.22 2.40", "S 3.73 -0.02 2.40", "S -1.88 -3.22 2.40", "S -3.73 -0.02 2.40", "Ga 0.00 -2.07 -0.92", "Ga -1.79 1.03 -0.92"]}], "lowest_neutral_shapes_of_the_search": [{"method": "r²SCAN+rVV10, roughly, in the small cell", "above_the_lowest_eV": 0.0, "net_spin_μB": 0, "structure": "One Sn lies 0.98 Å outwards and 0.22 Å sideways from a site of S, with 3 Ga at 2.68, 2.81 and 2.98 Å. Around a taken site of S, Ga–Ga has closed from 3.58 to 2.97 Å."}, {"method": "r²SCAN+rVV10, roughly, in the small cell", "above_the_lowest_eV": 0.04, "net_spin_μB": 2, "structure": "One Sn lies 0.98 Å outwards from a site of S, with 3 Ga at 2.83 (×2) and 2.84 Å."}, {"method": "r²SCAN+rVV10, roughly, in the small cell", "above_the_lowest_eV": 0.09, "net_spin_μB": 0, "structure": "One Sn lies 0.28 Å inwards from a site of S, with 3 Ga at 2.50 Å."}, {"method": "r²SCAN+rVV10, roughly, in the small cell", "above_the_lowest_eV": 0.13, "net_spin_μB": 0, "structure": "One Sn lies 1.01 Å inwards from a site of S, with 3 Ga at 2.52 Å and 1 S at 2.74 Å."}], "run_times": ["r²SCAN+rVV10 single point in our DFT code (48 atoms): 14 s on 4 vCPUs (AMD EPYC).", "r²SCAN+rVV10 rough relaxations of the search, up to eight in turn, in our DFT code, 23 runs (48 atoms): 37 to 677 s each on 4 vCPUs (AMD EPYC 9755).", "relaxations with a learned potential, and not DFT (48 atoms): 2 s on one shared H100.", "r²SCAN+rVV10 single point in our DFT code, 7 runs (144 atoms): 38 to 231 s each on 16 vCPUs (AMD EPYC, AMD EPYC 9755).", "r²SCAN+rVV10 relaxation in our DFT code, 14 runs (144 atoms): 101 to 590 s each on 16 vCPUs (AMD EPYC 9755, Intel Xeon 6975P-C).", "HSE06 single point in our DFT code (144 atoms): 14 s on one H200.", "HSE06 relaxation in our DFT code, 22 runs (144 atoms): 12 to 49 s each on one H100.", "HSE06 search for a lower electronic state in our DFT code, 8 runs (144 atoms): 31 to 42 s each on one H100.", "r²SCAN+rVV10 search for a lower electronic state in our DFT code, 9 runs (144 atoms): 250 to 1,856 s each on 16 vCPUs (AMD EPYC 9755, Intel Xeon 6975P-C).", "screened hybrid single point in our DFT code (144 atoms): 35 s on one H200.", "screened hybrid single point with a search for a lower electronic state in our DFT code, 5 runs (144 atoms): 48 to 116 s each on one H100.", "rev-vdW-DF2 single point in our DFT code (144 atoms): 43 s on 16 vCPUs (AMD EPYC).", "rev-vdW-DF2 relaxation with a search for a lower electronic state in our DFT code, 5 runs (144 atoms): 125 to 397 s each on 16 vCPUs (AMD EPYC 9755).", "r²SCAN+rVV10 spin–orbit single point in our DFT code (144 atoms): 12 s on one H200.", "r²SCAN+rVV10 spin–orbit single point with a search for a lower electronic state in our DFT code, 5 runs (144 atoms): 14 to 55 s each on one H100."]}